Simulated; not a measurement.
{"formula": "La3Ir4Sn4", "space_group": "I-43m", "property": "relaxed structure and formation energy", "method": {"name": "r²SCAN", "program": "our DFT code", "known_error": "On alloys and other crystals with few anions or none in our tests, it missed measured formation enthalpies by 0.05 eV per atom and volumes by 1.5% on average. Its competing phases and elements may have used any of our builds. Put on one zero, their energies agreed within 0.13 meV per atom in nine of ten, but about one magnetic run in fifty ended in another state."}, "notes": ["A learned potential took the relaxation's first steps, and DFT finished it. No distortion of lower symmetry was looked for, except any that an order of spins or orbitals brings, so the crystal may be unstable against one.", "The values with spin–orbit coupling rest on a further run, with no atom moved and the spins started along c. All the others leave it out. In our tests on six compounds, our DFT code and VASP differed by 0.01 eV per atom on average in the coupling's effect on the formation energy.", "The hull is built from a list of measured and predicted phases of these elements, in the same method. Most of those were relaxed by a learned potential and then loosely by DFT, which in a few left the potential's cell as it was.", "In our tests the cohesive energies of 22 transition metals missed by 0.4 eV per atom on average, and a compound carries its elements' errors in proportion.", "The states at the Fermi level are averaged over about 0.1 eV.", "The formation energy is relative to double hcp La, fcc Ir and grey Sn.", "Our list of phases has no other structure of this formula, so none was compared.", "r²SCAN puts grey tin, the reference for Sn, about 0.1 eV per atom too far below white tin, the metal (against the real difference in Mehl et al., arXiv:2010.07168). So a metal's formation energy can be about 0.1 eV too high for each Sn atom, as our fit to measured intermetallics also finds, with a wide scatter. That changes its energy above the hull only where elemental Sn is a competing phase."], "caution": "Some of these results are doubtful; see the notes after them.", "structure": {"cell": {"a": 8.071}, "sites": [["La", "6b", 0, 0.5, 0.5], ["Ir", "8c", 0.1235, 0.1235, 0.1235], ["Sn", "8c", 0.305, 0.305, 0.305]], "relaxed_in": "r²SCAN", "before_relaxation": {"source": "a guess, made by putting other elements into a structure that a learned potential had relaxed, and scaling its cell", "space_group": "I-43m", "cell": {"a": 8.188}, "sites": [["La", "6b", 0, 0.5, 0.5], ["Ir", "8c", 0.1268, 0.1268, 0.1268], ["Sn", "8c", 0.3084, 0.3084, 0.3084]]}}, "values": {"formation_energy_eV_per_atom": -0.654, "energy_above_hull_meV_per_atom": 137, "cohesive_energy_eV_per_atom": 5.5, "band_gap_eV": 0.0, "states_at_fermi_level_per_eV_per_atom": 0.16, "unenhanced_sommerfeld_coefficient_mJ_per_K2_per_mol_of_atoms": 0.39, "density_g_per_cm3": 10.49, "volume_Å3_per_atom": 23.9, "magnetic_order": "ferromagnetic", "kind_of_order_is_decided_in_this_method": false, "net_moment_μB_per_formula_unit": 0.99, "formation_energy_with_spin_orbit_eV_per_atom": -0.643, "band_gap_with_spin_orbit_eV": 0.0, "states_at_fermi_level_with_spin_orbit_per_eV_per_atom": 0.22, "dimensions_of_bonding": 3, "is_polar": false, "nearest_neighbours_Å": {"Ir–Sn": 2.54, "La–Sn": 3.32}, "neighbours": {"La": "8 Sn (4 at 3.32 and 4 at 3.82 Å), 4 Ir at 3.35 Å and 4 La at 4.04 Å", "Ir": "4 Sn (1 at 2.54 and 3 at 2.70 Å), 3 Ir at 2.82 Å and 3 La at 3.35 Å", "Sn": "4 Ir (1 at 2.54 and 3 at 2.70 Å) and 6 La (3 at 3.32 and 3 at 3.82 Å)"}, "lowest_mixture_of_other_formulas": [{"formula": "LaIrSn", "space_group": "P-62m", "share_of_atoms": 0.545, "formation_energy_eV_per_atom": -0.883, "structure_is_from": "the Materials Project"}, {"formula": "LaIr2Sn2", "space_group": "P4/nmm", "share_of_atoms": 0.455, "formation_energy_eV_per_atom": -0.68, "structure_is_by_analogy": true}], "energy_above_that_mixture_meV_per_atom": 137}, "notes_on_the_results": {"notes": ["A rougher run with slight opposed spins ended close enough in energy to parallel spins that those may not be the lowest, so the kind of order isn't decided.", "DFT often gives a metal weak moments that the real one lacks, so this one's may not be real.", "It has no gap, as the valence and conduction bands overlap, by at least 0.35 eV.", "With spin–orbit coupling it has no gap, as the valence and conduction bands, of both spins together, overlap by at least 0.29 eV. Without it there is none, as they overlap by at least 0.35 eV. The two overlaps come from different k-points, so a change in them needn't all be the coupling's."]}, "run_times": {"relaxation_and_ground_state": ["The learned potential PET-MAD, first guess at the structure, which DFT may not use (11 atoms): 12 s on 4 vCPUs (AMD EPYC).", "Our DFT code, r²SCAN single point, 9 runs: from 6 s (11 atoms, 5×5×5 k-mesh, light settings) to 64 s (22 atoms, 54 k-points, spin-polarised, light settings) on 4 vCPUs (AMD EPYC), summing to 3.1 min.", "Our DFT code, r²SCAN single point (22 atoms, 54 k-points, spin-polarised, light settings): 22 s on 16 vCPUs (AMD EPYC).", "Our DFT code, r²SCAN relaxation (11 atoms, 6×6×6 k-mesh, spin-polarised, 4 steps): 16 s on 16 vCPUs (AMD EPYC).", "Our DFT code, r²SCAN single point with band energies, 5 runs (11 atoms, 7×7×7 k-mesh, spin-polarised): from 13 s (bands at 17 k-points) to 42 s (bands at 132 k-points) on 16 vCPUs (AMD EPYC), summing to 1.8 min.", "Our DFT code, r²SCAN single point with density of states (11 atoms, 5×5×5 k-mesh, 10×10×10 k-mesh for the density of states, spin-polarised): 20 s on 16 vCPUs (AMD EPYC).", "Our DFT code, r²SCAN+SOC single point with density of states (11 atoms, 5×5×5 k-mesh, 10×10×10 k-mesh for the density of states): 64 s on 16 vCPUs (AMD EPYC).", "Our DFT code, r²SCAN+SOC single point with band energies (11 atoms, 5×5×5 k-mesh, bands at 13 k-points): 26 s on 16 vCPUs (AMD EPYC).", "Together these used 82 vCPU-minutes."]}}